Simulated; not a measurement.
{"formula": "HfTi2Zn3", "space_group": "P4/mmm", "property": "magnetic moments under pressure", "method": {"name": "r²SCAN, from cells of slightly less and more volume with the shape and atoms relaxed, at 0 K", "program": "dft", "known_error": "In our tests of r²SCAN on three strongly magnetic metals, the net moment's fall with pressure was within 12% of the measured one in two of them, but three times too small in YFe₂, and in 29 crystals whose d ln m/d ln V was 1 or more, another meta-GGA found no magnetic order in half, and typically differed by a factor of two in the rest."}, "notes": ["The values leave out spin–orbit coupling."], "caution": "The crystal's structure or ground state is in some doubt; see the notes after the results.", "values": {"log_moment_slope_with_log_volume": 15.0, "hydrostatic_bulk_modulus_GPa": 119}, "structure": {"cell": {"a": 3.181, "c": 9.508}, "sites": [["Hf", "1a", 0, 0, 0], ["Ti", "2g", 0, 0, 0.3404], ["Zn", "1d", 0.5, 0.5, 0.5], ["Zn", "2h", 0.5, 0.5, 0.1825]], "relaxed_in": "r²SCAN", "starting_structure": "a calculated one from the Alexandria database"}, "ground_state": {"method": "r²SCAN", "program": "dft", "energy_above_hull_meV_per_atom": 29, "magnetic_order": "antiferromagnetic", "kind_of_order_is_decided_in_this_method": false}, "notes_on_the_results": {"notes": ["With 2% less and more volume (steps of 0.02 in ln V), and the shape and atoms relaxed, in the same magnetic order, the pressure changes by +2.49 and −2.25 GPa, which is a bulk modulus of 119 GPa. Each 1% of volume changes a by 0.35% and c by 0.30%.", "The integral of the spin density's size, which is 0.14 μB per atom, changes by −29.27% when squeezed and by +30.78% when stretched, so d ln m/d ln V is 15.01.", "The remaining notes are on the crystal's structure and ground state.", "The magnetic order is undecided, since the lowest states are too close to rank with confidence. Only some starts reach its moments, and DFT often gives such a metal moments that the real one lacks, so this one's may not be real."]}, "run_times": {"this_property": ["r²SCAN relaxation in a fixed cell, 8 runs (12 atoms, 480 k-points, spin-polarised): from 35 s (1 step) to 72 s (3 steps) on 16 vCPUs (AMD EPYC), summing to 6.8 min."]}}